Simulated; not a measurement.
{"formula": "Ag8As", "space_group": "I4/mmm", "property": "Bader charges", "method": {"name": "r²SCAN, with Bader's analysis of the density", "program": "our DFT code", "known_error": "In our tests on over 100 crystals, our DFT code's and VASP's mean charges of an element differed by 0.01 e in the median, and by about 0.3 e at most, in perchlorates, where our DFT code's match a calculation with all the electrons."}, "notes": ["A Bader charge is not an oxidation state: in a salt it's usually smaller, and in an alloy it also counts how the atoms share the space.", "Our own script averages the atoms' charges, and gives any maximum of the density on a bond between two like atoms of a non-metal or metalloid to those atoms.", "Electrons between the atoms, as in an electride, count as an atom's unless the density has a maximum there."], "structure": {"cell": {"a": 8.725, "c": 4.13}, "sites": [["Ag", "8h", 0.3326, 0.3326, 0], ["Ag", "8i", 0.3344, 0, 0], ["As", "2a", 0, 0, 0]], "relaxed_in": "r²SCAN", "starting_structure": "a calculated one from the Alexandria database"}, "values": {"mean_charges_e": {"Ag": 0.04, "As": -0.33}, "mean_basin_volumes_Å3": {"Ag": 17.2, "As": 19.7}}, "ground_state": {"method": "r²SCAN", "program": "our DFT code", "energy_above_hull_meV_per_atom": 47, "magnetic_order": "none"}, "run_times": {"this_property": ["Our DFT code, r²SCAN single point with Bader charges (9 atoms, 648 k-points): 29 s on 4 vCPUs (AMD EPYC)."]}}